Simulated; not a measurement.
{"formula": "CaYRh2In4", "space_group": "Amm2", "property": "electric field gradients and quadrupole couplings", "method": {"name": "r²SCAN", "program": "dft", "known_error": "In our tests on 74 crystals, 83 quadrupole couplings of various elements lay typically 10% from the measured ones, and within 25% four times in five, though small ones can be far off."}, "notes": ["The gradients are for atoms at rest. Vzz is the tensor's principal value of largest size. A coupling is the size of eQVzz/h, for the isotope's tabulated quadrupole moment Q (Stone, IAEA, INDC(NDS)-0833, 2021). A site's number counts its element's sites in the structure's order.", "Spin–orbit coupling is left out, which can move the gradients at and beside In. In our tests it moved some heavy elements' by next to nothing, and Bi's in Bi₂Se₃ by over half."], "caution": "Some of these results are doubtful; see the notes after them.", "values": {"sites": {"Ca": {"Vzz_1e21_V_per_m2": 2.92, "asymmetry": 0.96, "isotope": "43Ca", "quadrupole_coupling_size_MHz": 2.89, "highest_NQR_line_MHz": 0.557}, "Y": {"Vzz_1e21_V_per_m2": 8.27, "asymmetry": 0.83}, "Rh1": {"Vzz_1e21_V_per_m2": 4.99, "asymmetry": 0.26}, "Rh2": {"Vzz_1e21_V_per_m2": 6.04, "asymmetry": 0.38}, "In1": {"Vzz_1e21_V_per_m2": 9.27, "asymmetry": 0.25, "Vzz_axis": "along c", "isotope": "115In", "quadrupole_coupling_size_MHz": 173, "highest_NQR_line_MHz": 28.7}, "In2": {"Vzz_1e21_V_per_m2": 7.43, "asymmetry": 0.31, "Vzz_axis": "at 65° to its shortest bond (to Rh)", "isotope": "115In", "quadrupole_coupling_size_MHz": 139, "highest_NQR_line_MHz": 22.9}}}, "structure": {"cell": {"a": 7.898, "b": 4.35, "c": 10.176}, "sites": [["Ca", "2a", 0, 0, 0], ["Y", "2b", 0.5, 0, 0.1321], ["Rh", "2a", 0, 0, 0.2812], ["Rh", "2b", 0.5, 0, 0.8489], ["In", "4c", 0.1978, 0, 0.7125], ["In", "4c", 0.3006, 0, 0.4194]], "relaxed_in": "r²SCAN", "starting_structure": "a calculated one from the Open Quantum Materials Database"}, "ground_state": {"method": "r²SCAN", "program": "dft", "energy_above_hull_meV_per_atom": 4, "magnetic_order": "none"}, "notes_on_the_results": {"notes": ["By Löwdin's projections, In1's p orbital along the axis of Vzz holds 0.70 electrons, and the two across it 0.77 each on average; In2's p orbital along the axis of Vzz holds 0.72 electrons, and the two across it 0.75 each on average. These counts move charge from anions to cations, so they compare only between sites with like neighbours, and to about 0.03 electron. In our tests an imbalance of under 0.2 electron followed the gradient poorly.", "At Ca, Y, Rh1 and Rh2, a coarser mesh of k-points may change the gradient by up to a quarter, or by 0.04 × 10²¹ V/m² where it is small.", "Where the asymmetry is near 1, Vzz's sign and axis say little."]}, "run_times": {"this_property": ["r²SCAN single point with electric field gradients, 2 runs (8 atoms): 21 s (1,024 k-points) and 36 s (2,240 k-points) on 16 vCPUs (AMD EPYC).", "r²SCAN single point (8 atoms, 540 k-points): 42 s on 4 vCPUs (AMD EPYC).", "Together these used 18 vCPU-minutes."]}}